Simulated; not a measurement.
{"material": "amorphous Mg₀.₆Al₀.₄O₀.₇₃N₀.₃₁ on GaN", "family": "amorphous insulators on GaN and silicon carbide", "design": {"channel": "GaN", "host": "Mg", "guest": "Al", "share": 0.4, "nitrogen": 0.3}, "what": "one cell of amorphous Mg₀.₆Al₀.₄O₀.₇₃N₀.₃₁", "formula": "Al26Mg39N20O48", "method": "Quenched from the melt with the learned potential PET-MAD, which also gave the vibrations, and relaxed with its cell in r²SCAN (our DFT code). The gap with vibrations is from one snapshot, so its difference from the gap at rest is noisy. A gap is at Γ. It passes over one filled level for every 20 anions, and up to as many empty ones that are spread over fewer than ten atoms. The optical permittivity is from r²SCAN in VASP.", "check_against_measurements": {"summary": "Barriers for holes were compared with 18 photoemission values from three groups, mostly of simple oxides on GaN. A change of insulator within one group's values was 0.63 eV off, against 1.03 eV for predicting no change, but among the metal oxides alone it was hardly better than predicting no change. Barriers for electrons failed the same check (1.6 eV off, no better than no change), and oxynitrides, the interface's own dipole and the other properties are unchecked.", "properties": {"barrier for holes": {"bar": "missed, with an error in a change of 0.63 eV, where 0.5 was allowed and predicting no change gives 1.03", "least_change_taken_as_resolved": "0.65 eV"}}, "failed": {"barrier for electrons": "an error in a change of 1.63 eV, against a bar of 0.50 and 1.60 for predicting no change"}}, "known_limit": "Against 12 measured cases on GaN and SiC, ten of this method's conduction edges were within about 0.8 eV, as often high as low. MgO's was about 3 eV too low, and that of an oxide of Al and Ti 1.5 eV too high. So a change in the barrier for electrons between insulators was no better than predicting none.", "caveats": ["By our own rule, a cell is partly crystallised if its cations' strongest Bragg peak is over half a perfect crystal's. Glassy ones have 0.15 to 0.4 of it, and some lie between.", "The hybrid's gaps of these glasses can miss those of real films by about 2 eV either way. Silica's is 9.9 eV against a measured 8.9 (Afanas'ev and Stesmans, 2000), and MgO's barriers on GaN are 2.3 eV for holes and 0.1 for electrons, against a measured 1.2 and 2.8 (Supardan and colleagues, 2019)."], "quench_ps": 14.4, "partly_crystallised": false, "density_g_cm3": 2.855, "optical_permittivity_zz": 3.221, "gap_ev": {"r2scan": 2.939, "hse06": 3.708, "dielectric_dependent_pbe0": 4.926, "dielectric_dependent_pbe0_with_vibrations": 4.655}, "cations": {"Al": {"anions_around": 4.115, "median_bond_angstrom": 1.831}, "Mg": {"anions_around": 4.333, "median_bond_angstrom": 2.039}}, "largest_force_left_ev_angstrom": 0.03, "structure_from_learned_potential": {"lattice_angstrom": [[11.625, 0.0, 0.0], [0.0, 11.625, 0.0], [0.0, 0.0, 11.625]], "sites_fractional": [["Mg", 0.3425, 0.8585, 0.6576], ["Al", 0.3892, 0.1737, 0.0482], ["Al", 0.4052, 0.8598, 0.9167], ["Mg", 0.1699, 0.208, 0.9251], ["O", 0.3936, 0.6864, 0.6524], ["O", 0.2934, 0.4732, 0.5894], ["N", 0.3967, 0.6217, 0.4166], ["O", 0.0792, 0.872, 0.9303], ["Al", 0.0355, 0.6336, 0.4198], ["O", 0.6579, 0.9737, 0.2122], ["Al", 0.6829, 0.4778, 0.7582], ["O", 0.3829, 0.5032, 0.8708], ["O", 0.2877, 0.8408, 0.8177], ["Mg", 0.4087, 0.0964, 0.7877], ["N", 0.0027, 0.2583, 0.9132], ["N", 0.7859, 0.47, 0.6281], ["Mg", 0.8988, 0.0665, 0.5446], ["Mg", 0.727, 0.7266, 0.8037], ["Al", 0.5246, 0.3732, 0.1465], ["N", 0.9063, 0.7457, 0.7806], ["O", 0.6616, 0.7253, 0.6425], ["O", 0.4847, 0.9642, 0.8546], ["Mg", 0.82, 0.7509, 0.1916], ["O", 0.8018, 0.3031, 0.063], ["O", 0.5695, 0.8596, 0.4651], ["Al", 0.1369, 0.7888, 0.5367], ["N", 0.6415, 0.2444, 0.5544], ["O", 0.294, 0.8476, 0.0323], ["Al", 0.9513, 0.8731, 0.6928], ["Mg", 0.4047, 0.534, 0.7101], ["Al", 0.0914, 0.4109, 0.293], ["Mg", 0.6438, 0.9886, 0.8288], ["O", 0.6777, 0.5827, 0.8758], ["Mg", 0.1302, 0.435, 0.6199], ["Mg", 0.9505, 0.231, 0.3499], ["O", 0.7115, 0.8608, 0.9168], ["Al", 0.6527, 0.5911, 0.2356], ["Mg", 0.6757, 0.2698, 0.9485], ["Mg", 0.8854, 0.1207, 0.9117], ["Al", 0.1115, 0.9693, 0.3489], ["O", 0.9168, 0.0008, 0.0299], ["O", 0.721, 0.1318, 0.8689], ["Mg", 0.5403, 0.0883, 0.2337], ["Al", 0.2941, 0.6275, 0.5387], ["Mg", 0.3578, 0.0565, 0.4562], ["O", 0.1006, 0.8674, 0.6576], ["O", 0.8708, 0.8899, 0.5608], ["Mg", 0.7647, 0.4776, 0.0021], ["O", 0.2362, 0.1545, 0.0649], ["Al", 0.0511, 0.4163, 0.8932], ["O", 0.2439, 0.4154, 0.2823], ["O", 0.4181, 0.2471, 0.6937], ["O", 0.7511, 0.051, 0.4423], ["Mg", 0.5705, 0.2678, 0.389], ["O", 0.5151, 0.1052, 0.4043], ["Al", 0.9497, 0.5758, 0.1411], ["Mg", 0.961, 0.6133, 0.66], ["Al", 0.7793, 0.0089, 0.2973], ["Mg", 0.5174, 0.5746, 0.9612], ["Mg", 0.6144, 0.8499, 0.0647], ["O", 0.6001, 0.2561, 0.2238], ["Mg", 0.4517, 0.3475, 0.8386], ["O", 0.2247, 0.112, 0.8027], ["N", 0.0935, 0.954, 0.1895], ["O", 0.6513, 0.5854, 0.4012], ["O", 0.4863, 0.7538, 0.991], ["Mg", 0.7663, 0.2752, 0.2215], ["O", 0.4474, 0.8239, 0.2203], ["Mg", 0.8466, 0.5126, 0.3515], ["N", 0.9693, 0.7368, 0.0988], ["Al", 0.5175, 0.3284, 0.6105], ["Mg", 0.1335, 0.9706, 0.7922], ["O", 0.5891, 0.409, 0.0113], ["N", 0.0349, 0.2958, 0.1898], ["Mg", 0.5894, 0.842, 0.3027], ["O", 0.1305, 0.2567, 0.6327], ["Al", 0.1991, 0.785, 0.9265], ["O", 0.2822, 0.8009, 0.5111], ["Mg", 0.989, 0.6552, 0.9182], ["O", 0.3928, 0.3068, 0.122], ["N", 0.9491, 0.0163, 0.7668], ["N", 0.5224, 0.5005, 0.2347], ["N", 0.0148, 0.4667, 0.7504], ["O", 0.8123, 0.342, 0.3845], ["N", 0.7962, 0.5523, 0.185], ["O", 0.1923, 0.3971, 0.9667], ["Mg", 0.2759, 0.1758, 0.6467], ["O", 0.2771, 0.2095, 0.4689], ["Mg", 0.0157, 0.1843, 0.7309], ["N", 0.0286, 0.5551, 0.2824], ["Al", 0.8815, 0.3818, 0.7252], ["Al", 0.6217, 0.0872, 0.5158], ["Mg", 0.7297, 0.1742, 0.7069], ["O", 0.7679, 0.3726, 0.836], ["N", 0.5435, 0.4374, 0.715], ["O", 0.071, 0.3461, 0.4306], ["Al", 0.1256, 0.2123, 0.4861], ["O", 0.2682, 0.9704, 0.3411], ["O", 0.4288, 0.0523, 0.1229], ["O", 0.4598, 0.2022, 0.9194], ["O", 0.6536, 0.0228, 0.6544], ["N", 0.0602, 0.8134, 0.3991], ["Mg", 0.6959, 0.8769, 0.5749], ["Al", 0.0159, 0.8912, 0.071], ["Al", 0.9039, 0.809, 0.4345], ["O", 0.3583, 0.0233, 0.6243], ["Mg", 0.1001, 0.757, 0.2289], ["O", 0.1676, 0.6395, 0.9257], ["Al", 0.3713, 0.7419, 0.1191], ["Al", 0.9514, 0.331, 0.0563], ["Al", 0.5108, 0.5206, 0.3912], ["N", 0.1255, 0.6264, 0.5488], ["N", 0.8864, 0.654, 0.4666], ["N", 0.0398, 0.0922, 0.4304], ["Mg", 0.3331, 0.5578, 0.2486], ["Al", 0.7792, 0.3298, 0.5382], ["Mg", 0.5169, 0.7182, 0.5388], ["N", 0.9599, 0.4894, 0.0067], ["Mg", 0.9998, 0.104, 0.1554], ["N", 0.8761, 0.2427, 0.6348], ["Mg", 0.2718, 0.99, 0.1602], ["Mg", 0.8781, 0.8919, 0.8965], ["Mg", 0.3093, 0.3759, 0.443], ["O", 0.2567, 0.7125, 0.2254], ["Al", 0.2694, 0.5309, 0.9642], ["Mg", 0.7397, 0.6131, 0.5443], ["O", 0.3564, 0.589, 0.0753], ["O", 0.832, 0.8664, 0.315], ["Mg", 0.2237, 0.3103, 0.1402], ["Mg", 0.338, 0.7997, 0.3508], ["O", 0.8548, 0.13, 0.2466], ["O", 0.4798, 0.3853, 0.4624], ["O", 0.6554, 0.7359, 0.1858]]}, "structure_after_r2scan": {"lattice_angstrom": [[12.183, -0.285, 0.019], [-0.285, 11.334, -0.142], [0.019, -0.142, 11.369]], "sites_fractional": [["Mg", 0.3612, 0.8638, 0.6564], ["Al", 0.3901, 0.1693, 0.0451], ["Al", 0.4078, 0.8511, 0.9132], ["Mg", 0.1673, 0.2124, 0.9251], ["O", 0.4112, 0.6897, 0.641], ["O", 0.2867, 0.4798, 0.6039], ["N", 0.3723, 0.5949, 0.4042], ["O", 0.0967, 0.8762, 0.9289], ["Al", 0.0392, 0.6359, 0.4196], ["O", 0.6555, 0.9612, 0.2137], ["Al", 0.6862, 0.4758, 0.7594], ["O", 0.3891, 0.5066, 0.8785], ["O", 0.2977, 0.8229, 0.8104], ["Mg", 0.4094, 0.0961, 0.7806], ["N", 0.0032, 0.2565, 0.9133], ["N", 0.7851, 0.473, 0.6281], ["Mg", 0.8972, 0.0696, 0.5461], ["Mg", 0.735, 0.7251, 0.8009], ["Al", 0.5334, 0.3609, 0.1423], ["N", 0.9063, 0.7459, 0.7816], ["O", 0.6772, 0.7352, 0.6407], ["O", 0.4819, 0.9549, 0.8377], ["Mg", 0.8203, 0.7503, 0.1775], ["O", 0.8029, 0.3004, 0.0627], ["O", 0.5731, 0.8814, 0.474], ["Al", 0.1413, 0.7903, 0.5409], ["N", 0.6359, 0.2419, 0.5521], ["O", 0.3018, 0.845, 0.0299], ["Al", 0.9538, 0.8747, 0.6926], ["Mg", 0.4088, 0.5356, 0.711], ["Al", 0.0875, 0.4044, 0.2903], ["Mg", 0.6376, 0.9816, 0.8276], ["O", 0.6895, 0.583, 0.882], ["Mg", 0.1254, 0.4462, 0.6202], ["Mg", 0.9435, 0.232, 0.3577], ["O", 0.7094, 0.8588, 0.9169], ["Al", 0.6664, 0.5859, 0.2433], ["Mg", 0.6753, 0.2607, 0.9526], ["Mg", 0.8833, 0.1204, 0.9129], ["Al", 0.1103, 0.9755, 0.3513], ["O", 0.921, 0.9963, 0.0291], ["O", 0.7249, 0.1237, 0.8719], ["Mg", 0.5351, 0.0678, 0.2294], ["Al", 0.2957, 0.6307, 0.5396], ["Mg", 0.3529, 0.0766, 0.4532], ["O", 0.0965, 0.8724, 0.6586], ["O", 0.8767, 0.8905, 0.5589], ["Mg", 0.7729, 0.4751, 0.0021], ["O", 0.242, 0.1553, 0.0607], ["Al", 0.0514, 0.4175, 0.8934], ["O", 0.2318, 0.4075, 0.281], ["O", 0.4178, 0.2554, 0.696], ["O", 0.7447, 0.0411, 0.449], ["Mg", 0.5657, 0.2729, 0.3808], ["O", 0.5079, 0.104, 0.3989], ["Al", 0.9534, 0.5796, 0.1398], ["Mg", 0.9502, 0.6108, 0.6538], ["Al", 0.7729, 0.9992, 0.301], ["Mg", 0.5321, 0.5746, 0.9558], ["Mg", 0.6166, 0.8418, 0.0653], ["O", 0.6017, 0.2366, 0.2093], ["Mg", 0.4628, 0.35, 0.8474], ["O", 0.2338, 0.1147, 0.8066], ["N", 0.0925, 0.9586, 0.189], ["O", 0.6227, 0.627, 0.4131], ["O", 0.4851, 0.7497, 0.9929], ["Mg", 0.762, 0.2606, 0.2205], ["O", 0.4494, 0.8171, 0.2334], ["Mg", 0.8672, 0.5037, 0.3458], ["N", 0.9707, 0.7387, 0.0924], ["Al", 0.5205, 0.3304, 0.6108], ["Mg", 0.1277, 0.9817, 0.7925], ["O", 0.5909, 0.4042, 0.0041], ["N", 0.0232, 0.2882, 0.1916], ["Mg", 0.5882, 0.8222, 0.3101], ["O", 0.1264, 0.2585, 0.6406], ["Al", 0.2056, 0.7845, 0.921], ["O", 0.2818, 0.7979, 0.5159], ["Mg", 0.9929, 0.6531, 0.9115], ["O", 0.3985, 0.3071, 0.1226], ["N", 0.9495, 0.0196, 0.7692], ["N", 0.5579, 0.475, 0.2486], ["N", 0.0075, 0.4706, 0.7511], ["O", 0.811, 0.3397, 0.382], ["N", 0.8058, 0.5582, 0.1908], ["O", 0.1905, 0.3966, 0.9641], ["Mg", 0.2728, 0.1896, 0.6528], ["O", 0.268, 0.2226, 0.4716], ["Mg", 0.0038, 0.1931, 0.7312], ["N", 0.036, 0.5548, 0.2771], ["Al", 0.8762, 0.3843, 0.7236], ["Al", 0.608, 0.0687, 0.5102], ["Mg", 0.7241, 0.174, 0.7068], ["O", 0.7643, 0.3674, 0.8337], ["N", 0.5483, 0.4482, 0.718], ["O", 0.0637, 0.3525, 0.4363], ["Al", 0.1227, 0.22, 0.4881], ["O", 0.2607, 0.9795, 0.3439], ["O", 0.4196, 0.0452, 0.1207], ["O", 0.4696, 0.1957, 0.9196], ["O", 0.6495, 0.0218, 0.6576], ["N", 0.0621, 0.8144, 0.402], ["Mg", 0.712, 0.8889, 0.5696], ["Al", 0.0217, 0.8936, 0.0628], ["Al", 0.9108, 0.8071, 0.431], ["O", 0.3591, 0.0311, 0.6184], ["Mg", 0.0969, 0.7666, 0.2256], ["O", 0.171, 0.6345, 0.9254], ["Al", 0.3685, 0.7429, 0.1248], ["Al", 0.9487, 0.3279, 0.0571], ["Al", 0.5002, 0.5247, 0.3853], ["N", 0.1265, 0.6253, 0.5481], ["N", 0.8926, 0.6474, 0.4653], ["N", 0.0353, 0.0959, 0.4302], ["Mg", 0.2852, 0.5694, 0.2561], ["Al", 0.7716, 0.3261, 0.5358], ["Mg", 0.5404, 0.7255, 0.5467], ["N", 0.9607, 0.4871, 0.0067], ["Mg", 0.9921, 0.1007, 0.1665], ["N", 0.8685, 0.2417, 0.6303], ["Mg", 0.2612, 0.9963, 0.1553], ["Mg", 0.8691, 0.8917, 0.8965], ["Mg", 0.3133, 0.3946, 0.4463], ["O", 0.2473, 0.7326, 0.2267], ["Al", 0.2726, 0.5319, 0.9647], ["Mg", 0.7415, 0.615, 0.5379], ["O", 0.3425, 0.5861, 0.0924], ["O", 0.8343, 0.8607, 0.3141], ["Mg", 0.2371, 0.313, 0.1373], ["Mg", 0.3302, 0.8174, 0.3526], ["O", 0.849, 0.1219, 0.2511], ["O", 0.4776, 0.3871, 0.4675], ["O", 0.6583, 0.7261, 0.1801]]}, "run_times": ["r²SCAN and HSE06 on the channel's crystal in our DFT code (4 atoms): 11 s on 16 vCPUs (Intel Xeon).", "melt, quench and vibrations of the glass with PET-MAD, 6 runs (133 atoms): 1,603 to 4,838 s each on 4 vCPUs (AMD EPYC, Intel Xeon).", "r²SCAN relaxation of the glass in our DFT code, 6 runs (133 atoms): 153 to 515 s each on 16 vCPUs (Intel Xeon).", "levels of the glass in our DFT code, once with HSE06 and twice with dielectric-dependent PBE0, 6 runs (133 atoms): 308 to 2,222 s each on 16 vCPUs (Intel Xeon).", "melt and quench of the insulator on the channel with PET-MAD, 10 runs (319 atoms): 1,259 to 1,819 s each on 16 vCPUs (AMD EPYC, Intel Xeon).", "r²SCAN relaxation of the stack in our DFT code, 10 runs (409 atoms): 436 to 784 s each on 16 vCPUs (Intel Xeon)."]}